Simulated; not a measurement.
{"formula": "BN", "space_group": "F-43m", "property": "the elastic constants, and the bulk, shear and Young's moduli", "method": {"name": "small strains, starting from the crystal as relaxed in r²SCAN+D3", "program": "our DFT code", "run_in": "r²SCAN+D3", "as_run": ["Our DFT code strained the relaxed crystal, in r²SCAN+D3."], "in_general": "The cell is strained slightly along each independent direction, its atoms are relaxed, and the elastic constants are read from the stresses, in the ground state's own method and magnetic order. The moduli are Hill's means for a dense polycrystal at 0 K. They say how a perfect crystal gives at first, and nothing of when it yields or breaks. Our DFT code, VASP or ABINIT gives the forces and stresses, and our own scripts fit the constants to them. Outside our DFT code they also relax the atoms, and they correct VASP's stress for its cutoff."}, "notes": ["Our DFT code strained the relaxed crystal, in r²SCAN+D3."], "structure": {"cell": {"a": 3.601}, "sites": [["B", "4a", 0, 0, 0], ["N", "4c", 0.25, 0.25, 0.25]], "relaxed_in": "r²SCAN+D3", "starting_structure": "a measured one from the Crystallography Open Database"}, "values": {"bulk_modulus_in_GPa": 396, "shear_modulus_in_GPa": 409, "Young's_modulus_in_GPa": 913}, "notes_on_the_results": {"notes": ["Elastic constants in GPa (atoms relaxed under strains of about 1%): C₁₁ = 831, C₁₂ = 179, C₄₄ = 476.", "A polycrystal, by Hill's mean: bulk modulus 396 GPa, shear modulus 409 GPa, Young's modulus 913 GPa, Poisson's ratio 0.12."]}, "run_times": {"this_calculation": ["Our DFT code, r²SCAN+D3 relaxation in a fixed cell for the elastic constants, 2 runs (2 atoms, 11×11×11 k-mesh, 3 steps): 5 to 16 s each on 4 vCPUs (Intel Xeon)."]}}